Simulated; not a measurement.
{"formula": "Ga2Ge2O7", "space_group": "P2_1/c", "property": "Seebeck coefficient against doping and temperature", "of": {"carriers": "electrons"}, "method": {"name": "Boltzmann equation at a constant relaxation time, on r²SCAN's bands with spin–orbit coupling", "program": "The DFT code and BoltzTraP2 26.3.1", "known_error": "In our only tests with gaps over 1 eV in r²SCAN, on three oxides and TiCoSb, whose gaps reach 2.2 eV, it fell short of all 14 measured coefficients, typically by a third. Our checks add no k-points between the lines that a note describes, so a value can occasionally be off by several times what they show, above all where many bands cross near an edge, as in a supercell."}, "notes": ["Each mass is that of one parabolic band with as many electrons and the same conductivity or Seebeck coefficient.", "The values without an axis are for grains of all orientations side by side. In so low a symmetry the axes are the conductivity's principal ones, which are found anew at each doping and temperature.", "While one sign of carrier conducts, the coefficient depends on how the relaxation time changes with energy, and not on its length. The second set of values has scattering in proportion to the density of states, which in doped crystals missed measurements by more, nearly always falling short, and sometimes had the wrong sign.", "The highest power factor is sought among the dopings of 10¹⁷ to 10²¹ per cm³ that give the coefficient the carriers' own sign, and leave the Fermi level within 0.5 eV of the gap.", "Doping only moves the Fermi level in the static crystal's bands, which is crude at 10²¹ per cm³. Phonon drag and polarons are left out, and whether the crystal can be so doped or so heated isn't calculated.", "The remaining notes are on the crystal's structure and ground state.", "The gap in r²SCAN is typically 20 to 30% too narrow, by our tests."], "caution": "Some of these results are doubtful; see the notes after them.", "structure": {"cell": {"a": 4.984, "b": 9.688, "c": 5.583, "beta": 103.08}, "sites": [["Ga", "4e", 0.3407, 0.1859, 0.6564], ["Ge", "4e", 0.1577, 0.6033, 0.323], ["O", "2a", 0, 0, 0], ["O", "4e", 0.1005, 0.2186, 0.3253], ["O", "4e", 0.3073, 0.5012, 0.1384], ["O", "4e", 0.42, 0.7096, 0.5006]], "relaxed_in": "r²SCAN", "starting_structure": "a calculated one from the Alexandria database"}, "values": {"net_doping_per_cm3": [1e+18, 1e+19, 1e+20, 1e+21], "seebeck_coefficient_microvolt_per_K": {"300 K": [-345, -161, -45, null], "600 K": [-435, -242, -86, null], "900 K": [-489, -294, -122, null]}, "seebeck_coefficient_with_scattering_by_density_of_states_microvolt_per_K": {"300 K": [-300, -123, -26, null], "600 K": [-387, -197, -54, null], "900 K": [-438, -245, -81, null]}, "seebeck_coefficient_by_axis_microvolt_per_K": {"best conducting": {"300 K": [-345, -161, -45, null], "600 K": [-435, -242, -87, null], "900 K": [-489, -294, -122, null]}, "second": {"300 K": [-345, -161, -45, null], "600 K": [-435, -242, -86, null], "900 K": [-489, -294, -122, null]}, "third": {"300 K": [-345, -162, -45, null], "600 K": [-435, -242, -87, null], "900 K": [-489, -294, -122, null]}}, "conductivity_over_relaxation_time_1e18_per_ohm_m_s": {"300 K": [0.088, 0.87, 8.0, null], "600 K": [0.085, 0.84, 7.9, null], "900 K": [0.082, 0.82, 7.7, null]}, "conductivity_over_relaxation_time_by_axis_1e18_per_ohm_m_s": {"best conducting": {"300 K": [0.091, 0.9, 8.3, null], "600 K": [0.088, 0.88, 8.2, null], "900 K": [0.085, 0.85, 8.0, null]}, "second": {"300 K": [0.087, 0.86, 8.0, null], "600 K": [0.084, 0.83, 7.8, null], "900 K": [0.081, 0.81, 7.7, null]}, "third": {"300 K": [0.085, 0.84, 7.8, null], "600 K": [0.082, 0.82, 7.7, null], "900 K": [0.08, 0.79, 7.5, null]}}, "fermi_level_above_the_conduction_band_bottom_eV": {"300 K": [-0.04, 0.04, 0.23, null], "600 K": [-0.13, 0.0, 0.22, null], "900 K": [-0.25, -0.06, 0.21, null]}, "conductivity_mass_in_electron_masses": {"300 K": [0.32, 0.32, 0.35, null], "600 K": [0.33, 0.33, 0.36, null], "900 K": [0.34, 0.34, 0.36, null]}, "seebeck_mass_in_electron_masses": {"300 K": [0.31, 0.32, 0.32, null], "600 K": [0.32, 0.32, 0.33, null], "900 K": [0.32, 0.32, 0.33, null]}, "highest_power_factor_over_relaxation_time_1e10_W_per_m_K2_s": {"300 K": 2.3, "600 K": 6.4, "900 K": 12}, "doping_at_that_power_factor_per_cm3": {"300 K": 2e+19, "600 K": 4e+19, "900 K": 8e+19}, "seebeck_coefficient_at_that_power_factor_microvolt_per_K": {"300 K": -130, "600 K": -132, "900 K": -134}, "gap_of_these_bands_eV": 3.36}, "ground_state": {"method": "r²SCAN", "program": "dft", "energy_above_hull_meV_per_atom": 56, "magnetic_order": "none"}, "notes_on_the_results": {"notes": ["The bands have a gap of 3.36 eV, against a gap of 3.36 eV without spin–orbit coupling.", "Within 0.3 eV of their bottom, the conduction bands have minima at Γ (one valley).", "The sums count the calculated bands' states within 1.2 eV of the band edges, with BoltzTraP2's limit on the Fermi function's argument (fd._FD_XMAX) set to 60. For the second set, our script finds the mean squared velocity at each energy in bins of 0.005 meV, on up to eight randomly shifted k-meshes.", "BoltzTraP2 interpolated the bands from 1,143 k-points that symmetry leaves distinct, and misses further points near the edges by about 1 meV. The crystal's lattice planes lie up to 9.7 Å apart, so each k-point near a band edge was put on a line of 16 across the zone, at right angles to those planes. As a check, the sums were repeated with lines of half as many, and with a Fourier series that is smoother from one line to the next, each time with other random shifts. That changes the given tables of Seebeck coefficients and conductivities by 3% or less, with a coefficient's size taken as at least 86 μV/K and at most 500.", "A null Seebeck coefficient at one doping is where the Fermi level would lie over 0.5 eV beyond the gap, which wasn't calculated.", "The remaining notes are on the crystal's structure and ground state.", "Another structure of this formula, one built by analogy in space group C2/c, lies 20 meV per atom below the crystal."]}, "run_times": {"this_property": ["r²SCAN+SOC single point with band energies, 3 runs (22 atoms, 40 k-points): from 30 s (bands at 56 k-points) to 79 s (bands at 201 k-points) on 16 vCPUs (AMD EPYC), summing to 2.4 min.", "r²SCAN+SOC single point with band energies, 5 runs (22 atoms, 40 k-points): from 1.9 min (bands at 176 k-points) to 12 min (bands at 175 k-points) on 16 vCPUs (Intel Xeon), summing to 23 min.", "BoltzTraP2, band interpolation and Boltzmann transport, 3 runs (22 atoms, 16 bands): from 19 s (620 irreducible k-points) to 29 s (1,143 irreducible k-points) on 4 vCPUs (AMD EPYC), summing to 73 s.", "BoltzTraP2, band interpolation and search for valleys (22 atoms, 16 bands, 273 irreducible k-points): 3 s on 4 vCPUs (Intel Xeon).", "Together these used 7.0 vCPU-hours."]}}